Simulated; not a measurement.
{"formula": "Ba(N3)2", "space_group": "P2_1/m", "property": "relaxed structure and ground state", "method": {"name": "revPBE+D3", "program": "dft", "in_general": "The crystal is relaxed with density functional theory in a plane-wave PAW code, using revPBE+D3, with spin. That is revPBE, a GGA functional, with the D3(BJ) correction for dispersion forces. DFT starts from a learned potential's guess (PET-MAD or PET-OMat) where that lies near the starting structure, and from the starting structure too where the guess goes far. A few collinear magnetic orders are tried wherever a moment survives, and the relaxation keeps the starting symmetry unless such an order lowers it. All this is at 0 K, for perfectly ordered crystals, without zero-point energy, spin–orbit coupling or a Hubbard U."}, "values": {"volume_Å3_per_atom": 16.77, "density_g_per_cm3": 3.13, "formation_energy_eV_per_atom": -0.194, "band_gap_eV": 3.84, "least_direct_gap_eV": 3.84, "magnetic_order": "none"}, "structure": {"cell": {"a": 5.521, "b": 4.395, "c": 9.809, "beta": 99.54}, "sites": [["Ba", "2e", 0.1704, 0.25, 0.2178], ["N", "2e", 0.1413, 0.25, 0.9047], ["N", "2e", 0.3515, 0.25, 0.8911], ["N", "2e", 0.5602, 0.25, 0.8801], ["N", "2e", 0.7127, 0.25, 0.3397], ["N", "2e", 0.7444, 0.25, 0.4621], ["N", "2e", 0.7754, 0.25, 0.5848]], "relaxed_in": "revPBE+D3", "starting_structure": "a measured one from the Crystallography Open Database", "before_relaxation": {"space_group": "P2_1/m", "cell": {"a": 5.448, "b": 4.399, "c": 9.613, "beta": 99.64}, "sites": [["Ba", "2e", 0.1712, 0.25, 0.2179], ["N", "2e", 0.1389, 0.25, 0.9044], ["N", "2e", 0.3509, 0.25, 0.8921], ["N", "2e", 0.562, 0.25, 0.8822], ["N", "2e", 0.7114, 0.25, 0.3358], ["N", "2e", 0.7412, 0.25, 0.4589], ["N", "2e", 0.7743, 0.25, 0.5831]]}}, "measured": ["Measured at an unlisted temperature: a = 5.448 Å, b = 4.399 Å, c = 9.613 Å and β = 99.64° (Reckeweg and Simon, Zeitschrift für Naturforschung B 58, 1097, 2003; COD 7222769). The relaxed volume is 3.3% larger. In the measured cell, the relaxed fractional coordinates put every atom within 0.04 Å of its measured place."], "notes_on_the_results": {"notes": ["Relaxed Ba(N₃)₂: space group P2_1/m, 14 atoms in the primitive cell, 16.77 Å³ per atom, 3.13 g/cm³", "Neighbours: Ba has 9 N at 2.90 to 3.05 Å [1 more N at 3.51 Å]. N1 has 1 N at 1.19 Å and 3 Ba (2 at 2.92 and 1 at 3.05 Å). N2 and N5 have 2 N at 1.17 to 1.19 Å (179 to 180° apart). N3, N4 and N6 have 1 N at 1.17 to 1.19 Å and 2 Ba at 2.90 to 3.03 Å.", "Formation energy: −0.194 eV per atom, from bcc Ba (space group Im-3m) and N₂ molecules.", "Magnetism: no moments survive from a start with parallel spins.", "Band gap (revPBE+D3): 3.84 eV, direct, at Γ."]}, "run_times": {"this_calculation": ["revPBE+D3 single point, 2 runs (14 atoms): 5 s (168 k-points) and 14 s (48 k-points, spin-polarised) on 4 vCPUs.", "revPBE+D3 relaxation (14 atoms, 48 k-points, 9 steps): 39 s on 4 vCPUs (Intel Xeon).", "revPBE+D3 single point with band energies (14 atoms, 48 k-points, bands at 112 k-points): 4 s on 16 vCPUs (AMD EPYC).", "revPBE+D3 single point with band energies (14 atoms, 48 k-points, bands at 5 k-points): 4 s on 4 vCPUs (Intel Xeon).", "s-dftd3, D3 dispersion energies at several volumes (14 atoms): 1 s on 4 vCPUs (AMD EPYC).", "Together these used 5.3 vCPU-minutes."]}}